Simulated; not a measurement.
{"title": "A matched pair for the selective deposition of Mo: Mo(CO)₆, with Hacac as the inhibitor, on TiN(100) and on SiO₂", "precursor": "Mo(CO)₆ [hexacarbonylmolybdenum]", "inhibitor": "Hacac [acetylacetone (enol)]", "co-reactant": "H₂ [hydrogen]", "series": ["Selective deposition: each precursor, after Hacac [acetylacetone (enol)], on two surfaces. The first is bare TiN(100), and the second is amorphous SiO₂ with 4.1 OH per nm²", "Selective deposition: Mo(CO)₆ [hexacarbonylmolybdenum], after each inhibitor, on two surfaces. The first is bare TiN(100), and the second is amorphous SiO₂ with 4.1 OH per nm²"], "method": "Plane-wave PAW DFT, on periodic slabs. Learned potentials quenched any glass and proposed the poses and paths, and r²SCAN+rVV10 refined the lowest, so it gives the structures, bond lengths and charges. The other functionals' energies are single points on those structures, with hybrids only where the slab has a gap. A lower pose or path may exist, and only a few sorts of first reaction were searched. On a layer those were up to three sorts at what is left of the surface, and one attack on the inhibitor.", "known_errors": "Such calculations failed our test of whether they predict a measured selectivity. A kinetic rule, which we fixed beforehand, turned their energies into a call of growth on one surface, on the other, or with no selectivity. It was right for 22 of 50 published cases (44%), where always saying “no selectivity” is right for 25. Of the 25 selective cases it got 6 and had 3 backwards, and it called 9 of the other 25 selective. Where all the functionals agreed it was right for 19 of 38. On 24 further cases it got 11, as does that same guess. This tests the slabs, the energies and that rule together, and says nothing of any one energy's accuracy. The simpler comparisons of rates that are given here weren't tested themselves, and neither they nor the methods' agreement should be read as a forecast of whether or where a film grows. Each surface is one small, ideal patch, which is taken to stay as it is. A rate is that of the most reactive site that was found, however scarce, so a face with few such sites can seem as reactive as one with many. Steps, grain boundaries, dirt, later reactions, the precursor's decomposition in the gas and the growth of nuclei are left out, so a ratio of first steps' rates isn't a film's selectivity. This method's transition states missed our check against measurements: r²SCAN+rVV10 put 18 of 19, mostly of small molecules on silicon and metals, lower against the gas than experiments do, and was off by 0.38 eV on average (76% of their mean size, or 3.7 decades in a rate at 250 °C), and rev-vdW-DF2 by 0.30 eV (59%). A second check judged r²SCAN+rVV10's mean errors by pass marks that we fixed beforehand. Its measurements are mostly of small molecules, and its desorptions mostly of weakly bound ones, near 200 K. The 55 free-energy barriers to desorption from metals were 22% off, mostly too high, which passes, but is no better than guessing one value for all (rev-vdW-DF2 was 30% off, mostly too low, and misses). Without Au and Ag r²SCAN+rVV10's error is 32%, which would miss. The 31 on bare oxides and graphite were 18% off, which passes (rev-vdW-DF2 was 29% off, and misses). The 20 prefactors of desorption were 1.5 decades off, mostly too high, which only just passes, but is no better than guessing one value for all. The 16 free-energy barriers to a first reaction on metals were 26% off, mostly too low, which misses (rev-vdW-DF2 was 26% off, mostly too low, and misses). The 14 free-energy barriers to a layer's decomposition on metals were 51% off, mostly too high, which misses, and is no better than guessing one value for all (rev-vdW-DF2 was 50% off, and misses). The worst was four times too high, in a perfect layer that left its fragments no free site, and 3 more layers gave no value. The 10 chances that a precursor reacts at a collision were 4.2 decades off, too high in 8, which misses, and is no better than guessing one value for all (rev-vdW-DF2 was 4.0 decades off, too high in 8, and misses). About half of those references are our estimates from the dose that saturates a face, whereas the calculation is for its best site. The 12 chances that H₂ or CH₄ reacts at a collision with a metal were 1.6 decades off, too high in 12, which passes (rev-vdW-DF2 was 1.0 decades off, too high in 10, and passes). The 43 full layers' densities were 27% off, which misses. On metals the outcome was right for 42 of 43 molecules that react on heating, and 18 of 27 that leave whole, which misses. Another 5 of its slowest cases hadn't ended. No rate was checked for a precursor of Mo, Ru or Hf, on a native oxide, or for any precursor on a layer. The SiO₂ slab isn't in its lowest form. The values here count from the slab as it was prepared, unless they say otherwise.", "definitions": "Energies are electronic ones, in eV, with no zero-point term. A binding energy, a top and a reaction energy count from the surface and the molecule apart, and are negative where they lie lower. A reaction's top is its highest saddle, or what stands in for one, and its products may lie higher still. Its barrier is that top above the whole molecule's bound state, as it's given. No barrier was searched between that state and the gas or a path's start, so the desorption barrier is taken as the binding's size. A reaction's values are those of the site where its path was followed, and its product may lie lower at another. A table of the fastest reaction's rates takes each method's own fastest at each temperature. But on a layer each reaction's way in from the gas was followed too, and gives the top where it's the harder step. A layer's loss counts from the intact layer, with any co-reactant apart. It's that of one of the better-held molecules, so a weaker one may go sooner, and the last ones later. A method that has no value for it is given r²SCAN+rVV10's in the fates. Those and the uptakes are a freshly dosed layer's, before any co-reactant. A star marks what is bound to the surface, and ·H a molecule or ligand that has taken up a hydrogen.", "rates": {"about": "Rates are by transition-state theory, from each named method's energies on r²SCAN+rVV10's structures, with a value for each temperature. The spread is the range of the methods' logarithms. rev-vdW-DF2 and optB88-vdW are close kin, so their agreement shows little. Gases are ideal, with their translation, rigid rotation, symmetry number and spin. Calculated vibrations are r²SCAN+rVV10's harmonic ones, of the whole molecule and of the surface's light atoms that it engages. A small imaginary one counts as real, and any under 50 cm⁻¹ is raised to that. Estimated vibrations come from a rule of ours, which turns a gas's rigid motions into soft vibrations and is fitted to calculated ones, so their prefactors are only typical ones. On 919 calculated states, most of them outside that fit, it misses the free energy's thermal part by 12% on average (about 13-fold in a rate at 280 °C), and by far more with bulky ligands, so it's shifted to match a like calculated state where there is one. For a bulky precursor that is bonded or reacting on an insulator's layer, that shift instead comes from fits of ours to how tightly its structure is held, made on about 4,000 calculated states. With each face left out in turn, they miss those states' thermal part by 5% on average (about threefold in a rate at 250 °C). They're less sure in the most crowded states, and at a top that is no saddle. On a conductor's layer the same fits are used, and are less sure, since they were made on insulators. They're corrected there by half of their mean miss on the clean face, for that precursor or else for others. Every site is taken to cover 0.2 nm², to match the calculated one, to ignore its neighbours and to trap each molecule that strikes it while it's empty. Desorption follows from that by detailed balance. “At once” marks a constant over kT/h, about 10¹³ s⁻¹, where this theory fails and no spread is given. A reaction's rate is how fast an unreacted site is converted for good, if that were its only reaction. A product can fall back until its by-product leaves, or until a further step uses it up, which is assumed to take a second. Only the time that a site spends unreacted is counted, so a rate can exceed that step's. A layer's group that leaves as a molecule counts as lost only once it's in the gas. An H atom that splits off an arriving molecule on a metal is assumed not to return. The rate includes the wait for a molecule, so it can't exceed the collisions, and methods that all reach that limit may still differ on the barrier. Tunnelling, other conformers and a weakly bound molecule's free gliding are left out, so the spread isn't the whole error. These are single steps on an ideal face, and not rates of growth.", "celsius": [150, 250, 350], "pressures_Pa": {"precursor": 10, "inhibitor": 100, "co-reactant": 100}}, "surfaces": {"TiN(100)": {"is": "bare TiN(100)", "work_function_eV": {"r²SCAN+rVV10": 2.79}}, "SiO₂": {"is": "amorphous SiO₂ with 4.1 OH per nm²", "note": "This is one patch of 1.5 nm² of one glass, whose sites differ from each other and from other patches'. It has strained small rings, and hollows about 5 Å deep.", "slab's_band_edges_from_the_vacuum_eV": {"r²SCAN+rVV10": {"highest_filled": -8.15, "lowest_empty": -1.93}, "HSE06-D3(BJ)": {"highest_filled": -9.09, "lowest_empty": -1.75}}}}, "precursor_on_the_clean_surfaces": {"TiN(100)": {"cell": "1.16 nm², 104 atoms before the gas, 3×3 k-points and 540 eV", "whole_molecule": {"held_by": "2 bonds between its C and the face's Ti and 4 bonds between its O and the face's Ti", "shortest_distances_Å": {"its C to the face's Ti": 2.12, "its O to the face's Ti": 2.11}, "its_most_stretched_bond": "Mo–C, by 9%", "bader_charge_of_the_bound_molecule_e": -1.31, "binding_energy_eV": {"r²SCAN+rVV10": -1.66, "rev-vdW-DF2": -1.1, "optB88-vdW": -1.33, "spread": "0.56 eV (34%)"}, "vibrations": "calculated", "desorption": {"log10_prefactor_per_second_at_250_C": 19.5, "log10_rate_constant_per_second": {"r²SCAN+rVV10": [0.3, 4.0, 6.5], "rev-vdW-DF2": [7.0, 9.4, 11.0], "optB88-vdW": [4.2, 7.2, 9.1], "spread": [6.7, 4.5]}}}, "fastest_reaction_by_r²SCAN+rVV10_at_250_C": {"equation": "Mo(CO)₆ → Mo(CO)₅* + CO* (one of its paths)", "doubts": ["Some of these results are doubtful; see the notes after them."], "sort": "scission of its Mo–CO bond", "lengths_at_its_top_Å": {"Mo–C, parting": 2.5}, "bader_charge_of_the_gas's_atoms_at_its_end_e": -1.59, "barrier_eV": {"r²SCAN+rVV10": 0.57, "rev-vdW-DF2": 0.53, "optB88-vdW": 0.51, "spread": "0.06 eV (11%)"}, "top_eV": {"r²SCAN+rVV10": -1.09, "rev-vdW-DF2": -0.57, "optB88-vdW": -0.82, "spread": "0.52 eV (48%)"}, "reaction_energy_eV": {"r²SCAN+rVV10": -2.49, "rev-vdW-DF2": -1.81, "optB88-vdW": -2.11, "spread": "0.68 eV (27%)"}, "vibrations": "calculated", "log10_prefactor_per_second_at_250_C": 13.7, "notes_on_the_results": {"doubts": ["Its saddle is DFT's version of a proposed path's top, and wasn't joined to the reactants and the product, so a higher one may lie on the way.", "Its reaction energy is that of a lower form of the product, to which no way was calculated."]}}, "log10_rate_of_the_fastest_reaction_per_site_per_second": {"r²SCAN+rVV10": [4.2, 4.2, 3.8], "rev-vdW-DF2": [4.1, 1.4, -1.3], "optB88-vdW": [4.2, 3.9, 1.1], "spread": [0.1, 2.8]}, "other_reactions": [{"equation": "Mo(CO)₆ → MoC₆O₆*, with new covalent bonds", "no_result": "DFT followed it, but its top, its product or its rate was unsound, so its values are left out. As calculated it wasn't clearly faster than those that are given, though it might be."}, {"equation": "Mo(CO)₆ → Mo(CO)₅* + CO* (one of its paths)", "doubts": ["Some of these results are doubtful; see the notes after them."], "r²SCAN+rVV10": {"top_eV": -0.45, "reaction_energy_eV": -2.49}, "notes_on_the_results": {"doubts": ["Its saddle is very loose, or another motion's.", "Its reaction energy is that of a lower form of the product, to which no way was calculated."]}}]}, "SiO₂": {"cell": "1.45 nm², 101 atoms before the gas, 1×1 k-points and 540 eV", "whole_molecule": {"held_by": "2 hydrogen bonds between its O and the face's H", "shortest_distances_Å": {"its O to the face's H": 1.9}, "bader_charge_of_the_bound_molecule_e": 0.0, "binding_energy_eV": {"r²SCAN+rVV10": -0.76, "rev-vdW-DF2": -0.64, "optB88-vdW": -0.95, "HSE06-D3(BJ)": -0.89, "ωB97M-V": -0.78, "spread": "0.31 eV (41%)"}, "vibrations": "calculated", "desorption": {"log10_prefactor_per_second_at_250_C": 17.6, "log10_rate_constant_per_second": {"r²SCAN+rVV10": [9.9, 11.4, 12.3], "rev-vdW-DF2": [11.3, 12.5, "at once"], "optB88-vdW": [7.5, 9.5, 10.8], "HSE06-D3(BJ)": [8.3, 10.1, 11.3], "ωB97M-V": [9.6, 11.1, 12.2], "spread": [3.8, 3.0, null]}}}, "fastest_reaction_by_r²SCAN+rVV10_at_250_C": {"equation": "Mo(CO)₆ → Mo(CO)₅* + CO", "sort": "loss of its CO to the gas", "lengths_at_its_top_Å": {"Mo–C, parting": 3.02, "Mo–O, forming": 2.88}, "barrier_eV": {"r²SCAN+rVV10": 1.13, "rev-vdW-DF2": 1.16, "optB88-vdW": 1.09, "HSE06-D3(BJ)": 1.14, "ωB97M-V": 0.99, "spread": "0.17 eV (15%)"}, "top_eV": {"r²SCAN+rVV10": 0.37, "rev-vdW-DF2": 0.52, "optB88-vdW": 0.14, "HSE06-D3(BJ)": 0.25, "ωB97M-V": 0.22, "spread": "0.38 eV (103%)"}, "reaction_energy_with_the_by_product_in_the_gas_eV": {"r²SCAN+rVV10": 0.25, "rev-vdW-DF2": 0.41, "optB88-vdW": 0.06, "HSE06-D3(BJ)": 0.16, "ωB97M-V": 0.05, "spread": "0.36 eV (144%)"}, "desorption_barrier_of_the_by_product_eV": {"r²SCAN+rVV10": 0.11, "rev-vdW-DF2": 0.09, "optB88-vdW": 0.14, "HSE06-D3(BJ)": 0.12, "ωB97M-V": 0.11, "spread": "0.05 eV (45%)"}, "vibrations": "calculated", "log10_prefactor_per_second_at_250_C": 13.3}, "log10_rate_of_the_fastest_reaction_per_site_per_second": {"r²SCAN+rVV10": [-5.7, -4.7, -4.0], "rev-vdW-DF2": [-7.4, -6.1, -5.2], "optB88-vdW": [-2.9, -2.5, -2.1], "HSE06-D3(BJ)": [-4.2, -3.5, -3.0], "ωB97M-V": [-3.8, -3.2, -2.7], "spread": [4.5, 3.6, 3.1]}}}, "inhibitor_on_the_clean_surfaces": {"TiN(100)": {"cell": "1.16 nm², 104 atoms before the gas, 3×3 k-points and 540 eV", "whole_molecule": {"held_by": "2 bonds between its O and the face's Ti and 1 bond between its C and the face's Ti", "shortest_distances_Å": {"its O to the face's Ti": 1.99, "its C to the face's Ti": 2.27}, "its_most_stretched_bond": "C–O, by 14%", "bader_charge_of_the_bound_molecule_e": -1.17, "binding_energy_eV": {"r²SCAN+rVV10": -2.19, "rev-vdW-DF2": -1.7, "optB88-vdW": -1.95, "spread": "0.49 eV (22%)"}, "vibrations": "calculated", "desorption": {"log10_prefactor_per_second_at_250_C": 19.9, "log10_rate_constant_per_second": {"r²SCAN+rVV10": [-0.6, 2.7], "rev-vdW-DF2": [0.3, 4.1, 6.6], "optB88-vdW": [-2.6, 1.8, 4.7]}}}, "fastest_reaction_by_r²SCAN+rVV10_at_250_C": {"equation": "Hacac → acac* + H*, by O–H scission, with the H going to the face's N", "doubts": ["Some of these results are doubtful; see the notes after them."], "sort": "scission of its O–H bond at the face's N", "lengths_at_its_top_Å": {"O–H, parting": 1.14, "H–N, forming": 1.37}, "bader_charge_of_the_gas's_atoms_at_its_end_e": -0.5, "barrier_eV": {"r²SCAN+rVV10": 0.93, "rev-vdW-DF2": 0.78, "optB88-vdW": 0.86, "spread": "0.15 eV (16%)"}, "top_eV": {"r²SCAN+rVV10": -1.26, "rev-vdW-DF2": -0.92, "optB88-vdW": -1.09, "spread": "0.34 eV (27%)"}, "vibrations": "calculated", "log10_prefactor_per_second_at_250_C": 14.4, "notes_on_the_results": {"doubts": ["By r²SCAN+rVV10 at 250 °C its H could return within a second, so its rate holds only if that H is carried off."]}}, "other_reactions": [{"equation": "Hacac → C₅H₇O₂* + H*, by C–H scission, with the H going to the face's N", "notes_on_the_results": {"doubts": ["At 250 °C its product mostly falls back."]}}]}, "SiO₂": {"cell": "1.45 nm², 101 atoms before the gas, 1×1 k-points and 540 eV", "whole_molecule": {"held_by": "1 hydrogen bond between its O and the face's H", "shortest_distances_Å": {"its O to the face's H": 1.67}, "bader_charge_of_the_bound_molecule_e": 0.05, "binding_energy_eV": {"r²SCAN+rVV10": -1.15, "rev-vdW-DF2": -1.07, "optB88-vdW": -1.32, "HSE06-D3(BJ)": -1.18, "ωB97M-V": -1.15, "spread": "0.25 eV (22%)"}, "vibrations": "calculated", "desorption": {"log10_prefactor_per_second_at_250_C": 18.1, "log10_rate_constant_per_second": {"r²SCAN+rVV10": [5.5, 7.9, 9.5], "rev-vdW-DF2": [6.5, 8.7, 10.2], "optB88-vdW": [3.5, 6.3, 8.2], "HSE06-D3(BJ)": [7.6, 9.3], "ωB97M-V": [5.5, 7.9, 9.6]}}}, "fastest_reaction_by_r²SCAN+rVV10_at_250_C": {"equation": "OH* + Hacac → acac* + H₂O", "doubts": ["Some of these results are doubtful; see the notes after them."], "sort": "condensation of its O–H with the face's O–H group", "lengths_at_its_top_Å": {"O–H, parting": 1.37, "Si–O, parting": 1.82, "H–O, forming": 1.07, "Si–O, forming": 1.77}, "barrier_eV": {"r²SCAN+rVV10": 1.35, "rev-vdW-DF2": 1.36, "optB88-vdW": 1.5, "HSE06-D3(BJ)": 1.45, "ωB97M-V": 1.43, "spread": "0.15 eV (11%)"}, "top_eV": {"r²SCAN+rVV10": 0.2, "rev-vdW-DF2": 0.3, "optB88-vdW": 0.18, "HSE06-D3(BJ)": 0.27, "ωB97M-V": 0.28, "spread": "0.12 eV (60%)"}, "desorption_barrier_of_the_by_product_eV": {"r²SCAN+rVV10": 0.53, "rev-vdW-DF2": 0.36, "optB88-vdW": 0.45, "HSE06-D3(BJ)": 0.33, "ωB97M-V": 0.49, "spread": "0.20 eV (38%)"}, "vibrations": "calculated", "log10_prefactor_per_second_at_250_C": 11.8, "notes_on_the_results": {"doubts": ["A stretch of its way has no located saddle, and a higher one may lie there."]}}, "other_reactions": [{"equation": "Hacac → acac* + H*, by O–H scission, opening one of the face's Si–O bonds", "notes_on_the_results": {"doubts": ["At 250 °C its product mostly falls back."]}}]}}, "inhibitor_layers": {"TiN(100)": {"form": "a layer of C₅H₇O₂ from Hacac, held by O–Ti bonds (Hacac → C₅H₇O₂* + ½ H₂)", "doubts": ["Some of these results are doubtful; see the notes after them."], "molecules_in_the_cell": 6, "molecules_per_nm2": 3.4, "height_Å": 5.0, "bonds_to_the_face": {"O–Ti": {"for_each_molecule": 2.0, "mean_Å": 1.98}}, "share_of_the_face_hidden_from_above": 0.95, "widest_opening_from_above_Å": 0.7, "widest_opening_with_one_missing_Å": 2.2, "energy_of_adding_the_first_eV": {"r²SCAN+rVV10": -2.22, "rev-vdW-DF2": -1.87, "optB88-vdW": -2.12, "spread": "0.35 eV (16%)"}, "loss_by_H₂": {"equation": "C₅H₇O₂* + H₂ → Hacac + H*", "top_eV": {"r²SCAN+rVV10": 0.98, "rev-vdW-DF2": 1.19, "optB88-vdW": 1.18, "spread": "0.21 eV (21%)"}, "note": "In r²SCAN+rVV10 its top is crossed far faster than this, and the rate is set by the escape of what leaves.", "reaction_energy_with_the_by_product_adsorbed_eV": {"r²SCAN+rVV10": 0.97, "rev-vdW-DF2": 1.17, "optB88-vdW": 1.17, "spread": "0.20 eV (21%)"}, "reaction_energy_with_the_by_product_in_the_gas_eV": {"r²SCAN+rVV10": 2.23, "rev-vdW-DF2": 1.91, "optB88-vdW": 2.25, "spread": "0.34 eV (15%)"}, "vibrations": "calculated", "log10_rate_per_molecule_per_second": {"r²SCAN+rVV10": [-16.7, -11.6, -8.1], "rev-vdW-DF2": [-12.9, -9.2, -7.2], "optB88-vdW": [-16.9, -11.8, -8.3], "spread": [4.0, 2.6, 1.1]}}, "notes_on_the_results": {"doubts": ["The program warned of the cell with 3 molecules (density in vacuum).", "The program warned of the cell with 4 molecules (density in vacuum).", "The program warned of the cell with 5 molecules (density in vacuum).", "The program warned of the cell with 7 molecules (density in vacuum).", "The program warned of the layer with a hole (density in vacuum)."]}}, "SiO₂": {"doubts": ["Some of these results are doubtful; see the notes after them."], "molecules_in_the_cell": 1, "molecules_per_nm2": 0.7, "height_Å": 4.3, "bonds_to_the_face": {"O–Si": {"for_each_molecule": 2.0, "mean_Å": 1.82}}, "hydrogen_bonds": {"the face's O–H to its O": {"for_each_molecule": 1.0, "mean_Å": 1.97}}, "share_of_the_face_hidden_from_above": 0.24, "widest_opening_from_above_Å": 8.0, "face's_protons_left_in_the_cell": {"O–H": 7}, "energy_of_adding_the_first_eV": {"r²SCAN+rVV10": -1.19, "rev-vdW-DF2": -1.0, "optB88-vdW": -1.19, "HSE06-D3(BJ)": -1.16, "ωB97M-V": -1.25, "spread": "0.25 eV (21%)"}, "notes_on_the_results": {"doubts": ["By r²SCAN+rVV10 this form wouldn't be taken up in 100 s at 100 Pa and then stay for a second, between 100 and 300 °C, so the layer may not form.", "The layer that we call full hides 24% of the face, not counting the face's own groups, and has an opening 8.0 Å wide. One more molecule can be added, and only our criterion on its energy stops the layer there."]}}}, "precursor_on_a_full_layer": {"TiN(100)": {"cell": "1.78 nm², with 244 atoms in the slab and its layer, 2×2 k-points and a cutoff of 540 eV", "not_searched": ["The clean face's reaction Mo(CO)₆ → MoC₆O₆*, with new covalent bonds wasn't searched here."], "whole_molecule": {"held_by": "no bond or hydrogen bond, going by distances", "shortest_distances_Å": {"its O to an inhibitor's H": 2.62}, "height_of_its_Mo_above_the_undisturbed_layer's_highest_heavy_atom_Å": 3.9, "bader_charge_of_the_bound_molecule_e": -0.12, "binding_energy_eV": {"r²SCAN+rVV10": -0.39, "rev-vdW-DF2": -0.32, "optB88-vdW": -0.5, "spread": "0.18 eV (46%)"}, "vibrations": "estimated", "desorption": {"log10_rate_constant_per_second": {"r²SCAN+rVV10": ["at once", "at once", "at once"], "rev-vdW-DF2": ["at once", "at once", "at once"], "optB88-vdW": [11.8, 12.7, "at once"]}}}, "fastest_reaction_by_r²SCAN+rVV10_at_250_C": {"equation": "Mo(CO)₆ → Mo(CO)₅* + CO*", "doubts": ["Some of these results are doubtful; see the notes after them."], "sort": "scission of its Mo–CO bond", "lengths_at_its_top_Å": {"Mo–C, parting": 3.42}, "barrier_eV": {"r²SCAN+rVV10": 1.6, "rev-vdW-DF2": 1.76, "optB88-vdW": 1.63, "spread": "0.16 eV (10%)"}, "reaction_energy_eV": {"r²SCAN+rVV10": 1.02, "rev-vdW-DF2": 1.19, "optB88-vdW": 0.9, "spread": "0.29 eV (28%)"}, "vibrations": "estimated", "log10_prefactor_per_second_at_250_C": 11.4, "notes_on_the_results": {"doubts": ["By r²SCAN+rVV10 at 250 °C its product mostly falls back, so its rate rests on the assumed further step, and would be higher if that is quicker."]}}}, "SiO₂": "It wasn't calculated, since this layer isn't shown to stay at any of these temperatures, by any of the methods."}, "precursor_on_a_layer_with_one_molecule_missing": {"TiN(100)": {"cell": "1.78 nm², with 230 atoms in the slab and its layer, 2×2 k-points and a cutoff of 540 eV", "not_searched": ["The clean face's reaction Mo(CO)₆ → MoC₆O₆*, with new covalent bonds wasn't searched here."], "whole_molecule": {"held_by": "no bond or hydrogen bond, going by distances", "shortest_distances_Å": {"its C to an inhibitor's H": 2.42}, "height_of_its_Mo_above_the_undisturbed_layer's_highest_heavy_atom_Å": 2.3, "bader_charge_of_the_bound_molecule_e": -0.11, "binding_energy_eV": {"r²SCAN+rVV10": -0.43, "rev-vdW-DF2": -0.25, "optB88-vdW": -0.53, "spread": "0.28 eV (65%)"}, "vibrations": "estimated", "desorption": {"log10_rate_constant_per_second": {"r²SCAN+rVV10": [12.7, "at once", "at once"], "rev-vdW-DF2": ["at once", "at once", "at once"], "optB88-vdW": [11.5, 12.5, 13.1]}}}, "fastest_reaction_by_r²SCAN+rVV10_at_250_C": {"equation": "Mo(CO)₆ → Mo(CO)₅* + CO*", "doubts": ["Some of these results are doubtful; see the notes after them."], "sort": "scission of its Mo–CO bond", "lengths_at_its_top_Å": {"Mo–C, parting": 2.39}, "barrier_eV": {"r²SCAN+rVV10": 0.22, "rev-vdW-DF2": 0.69, "optB88-vdW": 0.54, "spread": "0.47 eV (214%)"}, "reaction_energy_eV": {"r²SCAN+rVV10": -0.44, "rev-vdW-DF2": 0.21, "optB88-vdW": -0.22, "spread": "0.65 eV (148%)"}, "vibrations": "estimated", "log10_prefactor_per_second_at_250_C": 8.6, "notes_on_the_results": {"doubts": ["By r²SCAN+rVV10 at 250 °C its product mostly falls back, so its rate rests on the assumed further step, and would be higher if that is quicker, as when its parts move apart on the metal or one of them desorbs."]}}}, "SiO₂": "It wasn't calculated, since this layer isn't shown to stay at any of these temperatures, by any of the methods."}, "comparison": {"about": "These are calculated steps on ideal slabs, and no forecast of whether or where a film grows, even where the methods agree. A rule that we built on such steps called 22 of 50 published cases of selective deposition rightly (44%), where always saying “no selectivity” gets 25. What follows comes from the same states as the rates above. The precursor's uptake is how often an empty site gains it for at least a second. Where the bound molecule stays that long, every collision is assumed to count, less any that a calculated saddle before that state turns back. Otherwise it's the collisions times the chance of its likeliest reaction that leaves its central atom there. It has a range where a product can fall back or carry that atom off, or where the whole molecule, if it ignored its neighbours, would fill most sites but leaves within a second, as the further step that uses that state up takes a second or no time. Where r²SCAN+rVV10 has a by-product leave within that second, its calculated exit is the further step, and gives no range. By our own criterion the inhibitor stays where a lone molecule takes the layer's form within 100 s at 100 Pa, and then can't return to the gas within a second. A form that loses an H to a metal, or an acidic one to a bare metallic nitride's N or a metal's adsorbed O (whose hop to the metal is assumed), stays instead unless it's over 0.2 eV uphill in free energy, with that H adsorbed or gone as H₂ at 0.1 Pa, and always where we lack the H's energy. The layer is then taken to be complete, unless heat removes one of its molecules, or takes one over the top of a scission on a metal (other than a β hydrogen's), within a second, which may only thin it, and the precursor then has no rate. Nor has it where a form that wouldn't last crosses such a top, or loses one of two fragments other than H, sooner than it returns to the gas. Otherwise, where no form stays the surface is taken to be clean, though a few molecules may still break there, and where only another form does, whose layer wasn't calculated, the precursor has no rate. A layer is full by our own cut-off on what a further molecule gains, and a missing molecule's site is as it was before the inhibitor came. Further bonds, cross-links and reactions of a molecule's leftover ligands are left out, and only a few sorts of loss were searched. A form that has given off a by-product is assumed not to return, though on a hydroxylated oxide it might, by taking a neighbouring OH's proton.", "the_inhibitor's_fate": {"TiN(100)": {"note": "These leave out its decomposition, which has no calculated rate.", "r²SCAN+rVV10": ["stays unless it decomposes", "stays unless it decomposes", "stays unless it decomposes"], "rev-vdW-DF2": ["stays unless it decomposes", "stays unless it decomposes", "stays unless it decomposes"], "optB88-vdW": ["stays unless it decomposes", "stays unless it decomposes", "stays unless it decomposes"]}, "SiO₂": {"r²SCAN+rVV10": ["reacts too slowly to stay", "doesn't stay", "doesn't stay"], "rev-vdW-DF2": ["reacts too slowly to stay", "doesn't stay", "doesn't stay"], "optB88-vdW": ["reacts too slowly to stay", "doesn't stay", "doesn't stay"], "HSE06-D3(BJ)": ["reacts too slowly to stay", "doesn't stay", "doesn't stay"], "ωB97M-V": ["reacts too slowly to stay", "reacts too slowly to stay", "doesn't stay"]}}, "log10_of_the_precursor's_uptake_on_TiN(100)_over_that_on_SiO₂": {"without the inhibitor": {"r²SCAN+rVV10": [9.9, 8.8, 7.8], "rev-vdW-DF2": [11.5, "7.5 to 9.5", "3.9 to 7.8"], "optB88-vdW": [7.1, 6.4, "3.2 to 6.1"], "spread": [3.1, 4.6]}}, "at_250_C": {"the inhibitor": "By r²SCAN+rVV10, on TiN(100) the inhibitor stays unless it decomposes, and on SiO₂ it doesn't stay. On TiN(100) the layer's form lasts only if the H that it loses is carried off. On TiN(100) no rate is given for the layer's loss by heat. On SiO₂ the inhibitor would react in about 10^3.6 s, so a longer dose or a slightly lower barrier would leave some of it.", "without the inhibitor": "By r²SCAN+rVV10, on TiN(100) the precursor is taken up by reacting (Mo(CO)₆ → Mo(CO)₅* + CO* (one of its paths)), at about 10^4 s⁻¹. On TiN(100) part of that reaction's way has no calculated top, so the rate may be too high. On SiO₂ the precursor is taken up by reacting (Mo(CO)₆ → Mo(CO)₅* + CO), at about 10^-5 s⁻¹. Its calculated uptake is at least tenfold faster on TiN(100) by all 3 methods."}}, "run_times": {"about": "Measured hours of all the calculations that this pair draws on, most of which other records share. A card is a GPU.", "programs": ["dft", "dft", "PET-MAD-S 1.6.0", "dft-python", "simple-dftd3 1.7"], "r²SCAN+rVV10": {"core_hours": 2248.53}, "rev-vdW-DF2": {"core_hours": 142.31}, "optB88-vdW": {"core_hours": 157.37}, "HSE06-D3(BJ)": {"core_hours": 0.16, "card_hours": 0.08}, "ωB97M-V": {"core_hours": 0.44, "card_hours": 0.17}, "searches, and other runs": {"core_hours": 627.56, "card_hours": 0.28}}}